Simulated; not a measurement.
{"formula": "CeSm3N4", "space_group": "Cmmm", "property": "relaxed structure and formation energy", "method": {"name": "r²SCAN", "program": "our DFT code", "known_error": "On compounds of trivalent lanthanides with 4f in the core in our tests, it missed measured volumes by 1.5% and five formation enthalpies by 0.1 eV per atom on average. Its competing phases and elements may have used any of our builds. Put on one zero, their energies agreed within 0.13 meV per atom in nine of ten, but about one magnetic run in fifty ended in another state."}, "notes": ["A learned potential took the relaxation's first steps, and DFT finished it. No distortion of lower symmetry was looked for, except any that an order of spins or orbitals brings, so the crystal may be unstable against one.", "The hull is built from a list of measured and predicted phases of these elements, in the same method. Most of those were relaxed by a learned potential and then loosely by DFT, which in a few left the potential's cell as it was.", "The states at the Fermi level are averaged over about 0.1 eV.", "A label such as Sm1 counts that element's sites, in the structure's order.", "Our list of phases has no other structure of this formula, so none was compared.", "Sm is calculated as trivalent, with its 4f electrons held in the core, so their moment and levels are left out. Its PAW file is pslibrary's, regenerated with an added f projector that was set by agreement with VASP.", "r²SCAN can give a metal moments that are too large, or that the real one lacks, and can choose the wrong order.", "The moment on Ce is the spin alone, without the orbital moment, which opposes the spin and is usually larger."], "caution": "Some of these results are doubtful; see the notes after them.", "values": {"formation_energy_eV_per_atom": -1.74, "energy_above_hull_meV_per_atom": 4, "band_gap_eV": 0.0, "states_at_fermi_level_per_eV_per_atom": 0.47, "unenhanced_sommerfeld_coefficient_mJ_per_K2_per_mol_of_atoms": 1.11, "density_g_per_cm3": 8.33, "volume_Å3_per_atom": 16.13, "magnetic_order_without_the_4f_moments_of_Sm": "antiferromagnetic", "kind_of_order_is_decided_in_this_method": false, "net_moment_without_the_4f_moments_of_Sm_μB_per_formula_unit": 0.0, "dimensions_of_bonding": 3, "is_polar": false, "nearest_neighbours_Å": {"Ce–N": 2.49, "Sm–N": 2.52}, "neighbours": {"Ce": "6 N (2 at 2.49 and 4 at 2.51 Å), 10 Sm (8 at 3.57 and 2 at 3.58 Å) and 2 Ce at 3.58 Å [CeN₆ octahedron]", "Sm1": "6 N at 2.55 Å, 10 Sm (8 at 3.57 and 2 at 3.58 Å) and 2 Ce at 3.58 Å [SmN₆ octahedron]", "Sm2": "6 N (2 at 2.52 and 4 at 2.53 Å), 4 Ce at 3.57 Å and 8 Sm (4 at 3.57 and 4 at 3.58 Å) [SmN₆ octahedron]", "N1": "2 Ce at 2.51 Å and 4 Sm (2 at 2.52 and 2 at 2.55 Å)", "N2": "1 Ce at 2.49 Å and 5 Sm (4 at 2.53 and 1 at 2.55 Å)"}, "lowest_mixture_of_other_formulas": [{"formula": "CeSm5N6", "space_group": "C2/m", "share_of_atoms": 0.75, "formation_energy_eV_per_atom": -1.748, "structure_is_from": "Alexandria"}, {"formula": "CeSmN2", "space_group": "R-3m", "share_of_atoms": 0.25, "formation_energy_eV_per_atom": -1.73, "structure_is_by_analogy": true}], "energy_above_that_mixture_meV_per_atom": 4}, "structure": {"cell": {"a": 7.152, "b": 10.091, "c": 3.576}, "sites": [["Ce", "2a", 0, 0, 0], ["Sm", "2b", 0.5, 0, 0], ["Sm", "4f", 0.25, 0.25, 0.5], ["N", "4h", 0.2467, 0, 0.5], ["N", "4i", 0, 0.247, 0]], "relaxed_in": "r²SCAN", "before_relaxation": {"source": "a calculated one from the Alexandria database", "space_group": "Cmmm", "cell": {"a": 7.156, "b": 10.096, "c": 3.583}, "sites": [["Ce", "2a", 0, 0, 0], ["Sm", "2b", 0.5, 0, 0], ["Sm", "4f", 0.25, 0.25, 0.5], ["N", "4h", 0.243, 0, 0.5], ["N", "4i", 0, 0.2446, 0]]}}, "notes_on_the_results": {"notes": ["Through its 6 N, Ce shares edges with 2 Ce and 10 Sm, and corners with 6 Sm. Through its 6 N, Sm1 shares edges with 2 Ce and 10 Sm, and corners with 6 Ce. Through its 6 N, Sm2 shares edges with 4 Ce and 8 Sm, and corners with 6 Sm (Sm–N–Sm 179°).", "The formation energy is relative to fcc Ce, rhombohedral Sm (with weak antiferromagnetic 5d moments in r²SCAN; another order or stacking of that metal may lie slightly lower) and N₂ molecules.", "The relaxed crystal is itself among the listed phases, one from Alexandria.", "Formation energies here have false steps from one lanthanide to the next. The energy above the hull mostly cancels these steps. r²SCAN leaves the 4f electron of trivalent Ce at the Fermi level, which can make an insulator a metal. A partly filled 4f shell has several states in r²SCAN, and a calculation can end in one that is up to 0.1 eV per atom above the lowest. These calculations overstate the lanthanides' contraction.", "The magnetic order is undecided, since the lowest states are too close to rank with confidence."]}, "run_times": {"relaxation_and_ground_state": ["The learned potential PET-OMat, first guess at the structure, which DFT may not use (8 atoms): 14 s on 4 vCPUs (AMD EPYC).", "Our DFT code, r²SCAN single point, 7 runs (8 atoms): from 15 s (250 k-points, light settings) to 32 s (300 k-points, spin-polarised, light settings) on 4 vCPUs (Intel Xeon), summing to 2.6 min.", "Our DFT code, r²SCAN single point, 10 runs (spin-polarised): from 6 s (16 atoms, 120 k-points, light settings) to 36 s (32 atoms, 75 k-points, light settings) on 16 vCPUs, summing to 3.0 min.", "Our DFT code, r²SCAN relaxation (8 atoms, 324 k-points, spin-polarised, 8 steps): 34 s on 16 vCPUs (Intel Xeon).", "Our DFT code, r²SCAN single point with band energies (16 atoms, 352 k-points, bands at 170 k-points, spin-polarised): 41 s on 16 vCPUs (Intel Xeon).", "Together these used 80 vCPU-minutes."]}}